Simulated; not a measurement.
{"material": "amorphous SiO₂/largely crystalline HfO₂ with an oxide layer of 75% Sm and 25% P", "family": "dipole layers between amorphous silica and largely crystalline hafnia", "design": {"dopant": "Sm", "codopant": "P", "share": 25}, "added_cations_1e14_per_cm2": {"P": 1.81, "Sm": 5.44}, "method": "Learned potentials made this structure. NEP89 quenched the two films, and PET-MAD relaxed them, and then, with every mass set to 25 u, melted the middle of the stack at 5000 K, held it at 3200 K for 4.5 ps, cooled it to 1400 K in 9 ps and then to 100 K, and relaxed it. r²SCAN in our DFT code at 500 eV (PAW, Γ point, dipole correction) then relaxed it for up to 12 steps, towards 0.12 eV/Å. Atoms tagged 0 stayed where the potentials put them, and those tagged 2 moved as one body. The undoped stacks' and crystalline oxides' values were calculated beforehand in our DFT code, with the same PAW files. A threshold shift is the vacuum step of a blank, which is the same stack with a layer of HfO₂, less this stack's. The learned potential is poor for open 4f shells, so it melted Y in place of Sm, and only the DFT relaxation tells the two apart. There Sm is trivalent, with its 4f electrons held in the core, so their levels are left out of the gap. In trials with P alone, no chain of bonds joined the silica to the hafnia in 3 of 16 cells. The shift of such a cell is that of two separate faces with the oxide between them, and not of a bonded gate stack.", "check_against_measurements": "This method missed its check: for six elements, differences between mean shifts were 0.32 V off, where 0.25 was allowed and predicting no change gives 0.44. That supports a large change's direction, and not its size. The other quantities are unchecked. No measured shift was compared for P. No measured shift was compared for Sm.", "limits": "There is no silicon channel, gate metal or fixed charge, and the layer was put at the interface by hand. The potentials have no explicit long-range electrostatics. PET-MAD's energies favour large dipoles more than r²SCAN's do, so it probably exaggerates differences between layers. The slab's free faces can set its gap. The melt's height is fixed by an assumed volume for each oxide, which the added thickness mostly repeats.", "note": "This is one small glass. Its step scatters from glass to glass by 0.6 to 1.2 V, depending on the layer, so only the mean of many is a prediction. A state's shares are as our DFT code divides it among the atoms, and another division would give other shares.", "caution": "Some of these results are doubtful; see the notes after them.", "zero_of_the_shifts": "The blank only adds HfO₂ to HfO₂, which should shift nothing, yet its vacuum step lies 0.26 ± 0.05 V from that of the stack with no layer, for an unknown cause. So the zero of these shifts is unsure by about that much, and those from the blank were mostly more negative than the measured ones.", "threshold_shift_of_all_cells_V": {"mean": -0.531, "standard_error": 0.08, "cells": 126, "mean_from_the_stack_with_no_layer": -0.278}, "r2SCAN": {"vacuum_step_hafnia_less_silica_eV": -2.069, "slab_gap_eV": 3.874, "highest_filled_state_shares": {"O": 0.96, "Si": 0.02, "Hf": 0.0, "Sm": 0.02, "P": 0.0}, "lowest_empty_state_shares": {"O": 0.41, "Si": 0.0, "Hf": 0.59, "Sm": 0.0, "P": 0.0}, "threshold_shift_V": -0.317, "largest_force_left_eV_per_angstrom": 0.319, "dopants": {"P": {"effective_coordination_number": 3.9, "oxygen_bond_angstrom": 1.539, "share_of_its_oxygens_on_Si": 0.12, "share_of_its_oxygens_on_Hf": 0.25}, "Sm": {"effective_coordination_number": 5.14, "oxygen_bond_angstrom": 2.322, "share_of_its_oxygens_on_Si": 0.62, "share_of_its_oxygens_on_Hf": 0.12}}, "Si_O_Si_bridges": 42, "oxygens_on_one_Si": 12, "O_O_bonds": 0}, "structure_from_the_learned_potentials": {"cell_angstrom": [10.5, 10.5, 30.0], "elements": "O Si Si Si O O O Si O O O Si Si O Si O Si Si Si O Si O O Si O O O Si Si O O O O O Si O O Si O O Si O O O O Si O O Si O O O O Si O Si O O O Si Si O O Si O O O O O O O O Hf O O Hf O O O O Hf O O Hf Hf O Hf O O O Hf O Hf O O O O O Hf O Hf O O O Hf O O Hf O O Hf Hf O O Hf O O O O Hf Hf O O O O Hf O Hf O O Hf O O O Hf O O O Hf O Hf O O Hf O Sm O Sm O O P P Sm O O Sm O Sm Sm O O O O O O O", "tags": "1110001111100100011011100101100111000101100000110010101100000111001000012121221112122112221111122121211122121111212222112211112222121122222211211111111111111111111111", "positions_angstrom": [[5.365, 3.33, 11.253], [3.774, 3.732, 11.42], [6.389, 7.384, 9.324], [1.159, 3.825, 6.146], [6.919, 7.622, 6.162], [6.469, 1.469, 6.384], [10.261, 4.162, 10.114], [9.831, 4.656, 11.583], [1.497, 10.25, 10.8], [8.078, 10.091, 11.536], [3.809, 7.828, 13.953], [8.874, 3.632, 6.472], [10.361, 4.846, 8.647], [7.611, 0.381, 14.289], [3.841, 4.795, 5.95], [1.033, 4.197, 7.733], [7.846, 0.888, 7.061], [8.249, 0.702, 10.247], [4.449, 9.719, 10.253], [4.77, 3.497, 5.551], [7.87, 6.015, 11.642], [9.831, 0.947, 10.135], [10.013, 0.414, 13.248], [8.081, 8.376, 7.046], [1.217, 0.791, 8.383], [9.51, 6.28, 11.515], [1.856, 8.238, 7.564], [8.776, 8.052, 15.36], [0.535, 10.468, 9.583], [8.982, 2.022, 6.765], [10.392, 9.069, 9.016], [3.62, 4.98, 12.403], [5.424, 9.667, 13.48], [8.238, 4.388, 12.044], [2.26, 1.358, 7.28], [3.602, 4.779, 7.549], [3.718, 9.927, 8.774], [8.651, 10.148, 13.115], [2.317, 4.683, 5.358], [7.438, 1.936, 10.884], [5.919, 1.851, 11.428], [7.567, 8.204, 8.605], [1.594, 2.268, 6.132], [10.159, 4.002, 5.52], [4.715, 6.122, 5.629], [6.066, 3.047, 6.434], [2.899, 2.468, 11.821], [5.489, 8.471, 10.089], [0.318, 7.854, 8.04], [0.245, 6.421, 8.813], [3.667, 9.251, 11.613], [8.157, 9.908, 6.505], [2.843, 10.44, 13.88], [4.162, 3.597, 8.492], [1.364, 2.534, 14.369], [5.967, 0.575, 14.185], [7.372, 3.883, 5.91], [3.384, 2.216, 8.093], [7.768, 0.681, 8.646], [3.17, 9.232, 7.397], [5.41, 7.195, 6.638], [3.582, 4.167, 9.866], [7.055, 6.278, 10.294], [3.794, 9.287, 13.23], [5.585, 6.609, 8.153], [2.811, 0.039, 6.504], [5.192, 0.628, 10.614], [9.612, 7.793, 6.919], [8.996, 4.578, 7.794], [4.389, 8.449, 6.706], [5.712, 3.369, 8.006], [7.374, 8.723, 16.054], [4.238, 0.027, 24.213], [9.888, 8.854, 16.208], [5.71, 0.028, 22.828], [3.221, 0.026, 20.496], [2.946, 8.785, 24.586], [8.23, 7.027, 22.634], [1.86, 1.77, 20.898], [9.622, 1.753, 20.554], [0.724, 1.82, 18.947], [8.234, 3.528, 22.635], [9.899, 6.978, 18.972], [4.238, 3.528, 24.216], [6.822, 5.281, 23.12], [4.691, 10.427, 18.998], [0.532, 5.275, 19.38], [5.705, 7.029, 22.826], [0.139, 1.777, 24.636], [0.139, 8.779, 24.639], [5.883, 1.652, 19.201], [9.883, 3.602, 18.876], [8.479, 3.489, 20.456], [7.097, 1.661, 20.927], [1.831, 5.309, 20.999], [2.985, 0.029, 22.628], [5.386, 8.777, 24.642], [1.833, 8.717, 20.962], [9.49, 3.528, 24.217], [4.348, 5.122, 20.427], [1.572, 5.282, 23.114], [1.917, 3.65, 19.0], [9.649, 8.82, 20.718], [1.315, 1.63, 17.127], [1.575, 1.78, 23.113], [0.454, 7.031, 22.824], [8.644, 8.625, 13.778], [6.825, 1.778, 23.122], [4.368, 1.94, 20.474], [1.852, 10.392, 19.077], [5.796, 8.767, 19.422], [8.514, 7.021, 20.516], [5.71, 3.529, 22.829], [9.617, 5.241, 20.81], [1.574, 8.78, 23.112], [0.459, 0.03, 22.823], [0.137, 5.279, 24.639], [5.384, 5.279, 24.642], [6.548, 3.33, 15.946], [3.093, 3.522, 20.583], [9.488, 7.029, 24.216], [8.236, 0.022, 22.636], [7.113, 5.346, 20.945], [9.833, 10.446, 18.681], [6.894, 3.515, 19.121], [8.55, 0.067, 20.461], [2.983, 3.53, 22.632], [9.493, 0.026, 24.215], [8.196, 5.281, 24.59], [8.199, 1.78, 24.591], [0.594, 8.728, 19.303], [2.943, 5.284, 24.585], [7.154, 7.114, 19.005], [5.565, 5.75, 14.903], [6.824, 8.778, 23.119], [2.978, 7.038, 22.63], [0.458, 3.531, 22.824], [2.946, 1.781, 24.585], [4.235, 7.03, 24.214], [5.387, 1.778, 24.642], [3.224, 7.025, 20.477], [4.358, 8.77, 20.862], [8.196, 8.778, 24.592], [5.929, 5.468, 19.204], [3.98, 3.567, 15.617], [2.947, 1.525, 15.699], [5.17, 4.856, 17.441], [3.476, 5.574, 14.343], [1.306, 5.018, 14.729], [5.125, 0.78, 15.504], [0.515, 3.82, 14.246], [5.19, 3.568, 16.594], [1.44, 1.054, 12.455], [5.797, 1.689, 13.041], [7.068, 6.499, 12.9], [8.558, 10.418, 16.803], [8.494, 6.489, 15.285], [6.129, 7.697, 14.417], [7.544, 4.73, 14.477], [9.595, 3.7, 14.759], [0.364, 3.971, 12.621], [7.224, 0.041, 18.777], [7.108, 8.838, 20.956], [4.843, 2.412, 17.598], [4.66, 7.159, 18.979], [1.858, 7.017, 19.002]]}, "structure_after_r2SCAN": {"cell_angstrom": [10.5, 10.5, 30.0], "elements": "O Si Si Si O O O Si O O O Si Si O Si O Si Si Si O Si O O Si O O O Si Si O O O O O Si O O Si O O Si O O O O Si O O Si O O O O Si O Si O O O Si Si O O Si O O O O O O O O Hf O O Hf O O O O Hf O O Hf Hf O Hf O O O Hf O Hf O O O O O Hf O Hf O O O Hf O O Hf O O Hf Hf O O Hf O O O O Hf Hf O O O O Hf O Hf O O Hf O O O Hf O O O Hf O Hf O O Hf O Sm O Sm O O P P Sm O O Sm O Sm Sm O O O O O O O", "tags": "1110001111100100011011100101100111000101100000110010101100000111001000012121221112122112221111122121211122121111212222112211112222121122222211211111111111111111111111", "positions_angstrom": [[5.41, 3.335, 11.212], [3.819, 3.76, 11.404], [6.391, 7.384, 9.312], [1.159, 3.825, 6.146], [6.919, 7.622, 6.162], [6.469, 1.469, 6.384], [10.286, 4.168, 10.123], [9.814, 4.681, 11.571], [1.471, 10.194, 10.793], [8.226, 9.974, 11.454], [3.715, 7.897, 13.954], [8.874, 3.632, 6.472], [10.361, 4.846, 8.647], [7.521, 0.211, 14.076], [3.841, 4.795, 5.95], [1.033, 4.197, 7.733], [7.846, 0.888, 7.061], [8.275, 0.666, 10.224], [4.444, 9.691, 10.227], [4.77, 3.497, 5.551], [7.85, 6.023, 11.623], [9.862, 0.969, 10.156], [9.944, 0.308, 13.524], [8.081, 8.376, 7.046], [1.217, 0.791, 8.383], [9.494, 6.297, 11.529], [1.856, 8.238, 7.564], [8.927, 7.897, 15.374], [0.543, 10.45, 9.561], [8.982, 2.022, 6.765], [10.392, 9.069, 9.016], [3.646, 4.992, 12.398], [5.348, 9.65, 13.202], [8.217, 4.385, 11.973], [2.26, 1.358, 7.28], [3.602, 4.779, 7.549], [3.718, 9.927, 8.774], [8.658, 9.976, 13.049], [2.317, 4.683, 5.358], [7.448, 1.83, 10.957], [5.894, 1.833, 11.42], [7.567, 8.204, 8.605], [1.594, 2.268, 6.132], [10.159, 4.002, 5.52], [4.715, 6.122, 5.629], [6.066, 3.047, 6.434], [2.957, 2.474, 11.771], [5.535, 8.492, 10.084], [0.318, 7.854, 8.04], [0.245, 6.421, 8.813], [3.578, 9.124, 11.481], [8.157, 9.908, 6.505], [2.75, 10.445, 13.677], [4.162, 3.597, 8.492], [1.342, 2.515, 14.302], [5.896, 0.475, 14.031], [7.372, 3.883, 5.91], [3.384, 2.216, 8.093], [7.768, 0.681, 8.646], [3.17, 9.232, 7.397], [5.41, 7.195, 6.638], [3.6, 4.194, 9.86], [7.065, 6.274, 10.264], [3.706, 9.26, 13.084], [5.585, 6.609, 8.153], [2.811, 0.039, 6.504], [5.157, 0.608, 10.632], [9.612, 7.793, 6.919], [8.996, 4.578, 7.794], [4.389, 8.449, 6.706], [5.712, 3.369, 8.006], [7.653, 8.701, 16.037], [4.259, -0.155, 23.603], [10.245, 8.583, 16.041], [5.731, -0.154, 22.218], [3.233, -0.173, 19.863], [2.966, 8.602, 23.975], [8.251, 6.844, 22.024], [1.856, 1.58, 20.318], [9.612, 1.608, 20.053], [0.599, 1.636, 18.543], [8.255, 3.345, 22.025], [9.919, 6.783, 18.359], [4.259, 3.345, 23.606], [6.843, 5.098, 22.51], [4.689, 10.25, 18.388], [0.539, 5.085, 18.745], [5.726, 6.846, 22.216], [0.16, 1.595, 24.026], [0.16, 8.596, 24.029], [5.895, 1.453, 18.664], [9.846, 3.406, 18.32], [8.445, 3.341, 19.87], [7.102, 1.546, 20.367], [1.831, 5.101, 20.36], [3.006, -0.154, 22.018], [5.407, 8.594, 24.031], [1.845, 8.575, 20.283], [9.511, 3.345, 23.606], [4.349, 4.975, 19.906], [1.593, 5.1, 22.504], [1.907, 3.384, 18.374], [9.678, 8.605, 20.091], [0.694, 1.321, 16.574], [1.596, 1.597, 22.503], [0.475, 6.849, 22.213], [8.731, 8.489, 13.744], [6.846, 1.595, 22.511], [4.377, 1.725, 19.96], [1.926, 10.275, 18.348], [5.865, 8.62, 18.791], [8.553, 6.843, 19.91], [5.731, 3.346, 22.219], [9.637, 5.07, 20.197], [1.595, 8.598, 22.502], [0.48, -0.153, 22.212], [0.158, 5.097, 24.029], [5.404, 5.097, 24.032], [6.355, 3.14, 15.731], [3.123, 3.33, 19.958], [9.509, 6.846, 23.606], [8.257, -0.161, 22.026], [7.128, 5.139, 20.366], [9.864, 10.324, 18.263], [6.852, 3.352, 18.52], [8.545, -0.135, 19.894], [3.004, 3.348, 22.022], [9.514, -0.157, 23.605], [8.217, 5.098, 23.98], [8.22, 1.598, 23.981], [0.563, 8.556, 18.589], [2.964, 5.102, 23.975], [7.172, 6.893, 18.436], [5.536, 5.809, 14.926], [6.844, 8.596, 22.509], [2.999, 6.855, 22.02], [0.478, 3.348, 22.214], [2.967, 1.599, 23.974], [4.256, 6.848, 23.604], [5.408, 1.595, 24.032], [3.235, 6.873, 19.839], [4.393, 8.602, 20.234], [8.217, 8.595, 23.982], [5.912, 5.3, 18.674], [3.85, 3.346, 15.198], [2.856, 1.252, 15.618], [4.81, 4.642, 17.108], [3.365, 5.641, 14.376], [1.128, 4.957, 14.862], [5.085, 0.48, 15.382], [0.432, 3.749, 14.283], [4.955, 3.367, 16.27], [1.268, 1.229, 12.287], [5.747, 1.724, 13.039], [7.021, 6.49, 12.867], [9.374, 10.704, 15.942], [8.579, 6.347, 15.252], [6.178, 7.801, 14.463], [7.454, 4.651, 14.383], [9.516, 3.473, 14.744], [0.306, 3.988, 12.65], [7.202, -0.101, 18.347], [7.135, 8.639, 20.365], [4.526, 2.23, 17.26], [4.687, 7.006, 18.368], [1.884, 6.821, 18.355]]}, "notes_on_the_results": {"known_limit": "Where our DFT code holds a lanthanide's 4f shell in the core, it uses pslibrary's PAW files with an added f projector. That projector was set by agreement with VASP, so a repeat in VASP isn't wholly independent. "}, "run_times": ["melt and quench of 2 cells with the learned potential PET-MAD, 64 runs (166 atoms): 2,978 to 6,451 s each on 4 vCPUs (AMD EPYC, Intel Xeon).", "r²SCAN relaxation in our DFT code, 128 runs (166 atoms): 169 to 1,270 s each on 16 vCPUs (AMD EPYC, Intel Xeon).", "HSE06 single point in our DFT code, 3 runs (166 atoms): 434 to 578 s each on 16 vCPUs (AMD EPYC)."]}